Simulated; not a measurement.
{"formula": "K3Na2TlBr6", "space_group": "C2/m", "property": "refractive index and optical absorption", "method": {"name": "r²SCAN+rVV10 by independent particles, moved to HSE06's gap, without excitons, local fields, phonons or spin–orbit coupling", "program": "dft", "known_error": "In our tests on 54 crystals with direct gaps over 1.2 eV, it missed the refractive index measured below the gap by 3% on average, while Abbe numbers were about a quarter too high, and absorption near the edge was often only half the measured."}, "notes": ["If p, d or f levels of Tl form a band edge, spin–orbit coupling mixes them, which can shrink the spread between polarisations.", "The onsets share the error of HSE06's gap. In our tests on ten halides of Tl or Pb, HSE06 without spin–orbit coupling missed the measured gap by 0.3 eV on average, either way.", "In our tests on five halides of Tl or Pb, HSE06's gap with the coupling was 0.4 to 1.0 eV narrower than the measured one.", "Coordinates of k are in the reciprocal axes of the conventional cell.", "The remaining notes are on the crystal's structure and ground state.", "Without spin–orbit coupling, the gap in r²SCAN+rVV10 of a halide of Tl or Pb is typically about 10% too narrow.", "With spin–orbit coupling a gap in r²SCAN+rVV10 is usually too narrow, so it needn't be nearer the real one than the gap without."], "caution": "Some of these results are doubtful; see the notes after them.", "values": {"refractive_index_at_long_wavelengths": 1.75, "electronic_permittivity": 3.05, "refractive_index_at_589_nm": 1.79, "refractive_index_at_589_nm_by_polarisation": {"at 32° from a": 1.78, "along b": 1.78, "at 44° from c": 1.8}, "birefringence_at_long_wavelengths": 0.018, "birefringence_at_589_nm": 0.02, "abbe_number": 27, "onset_of_direct_absorption_at_1_per_μm_eV": 4.63, "onset_above_band_gap_eV": 0.05, "onset_of_direct_absorption_at_10_per_μm_eV": 5.16, "direct_absorption_at_589_nm_per_μm": 0, "efficiency_of_an_ideal_solar_cell_0.5_μm_thick_by_direct_absorption_percent": 0.0}, "structure": {"cell": {"a": 19.481, "b": 4.481, "c": 9.043, "beta": 102.61}, "sites": [["K", "2a", 0, 0, 0], ["K", "4i", 0.3381, 0, 0.6651], ["Na", "4i", 0.3287, 0, 0.1581], ["Tl", "2c", 0, 0, 0.5], ["Br", "4i", 0.1705, 0, 0.6075], ["Br", "4i", 0.1717, 0, 0.0728], ["Br", "4i", 0.4888, 0, 0.2383]], "relaxed_in": "r²SCAN+rVV10", "starting_structure": "a calculated one from the Alexandria database"}, "ground_state": {"method": "r²SCAN+rVV10", "program": "dft", "energy_above_hull_meV_per_atom": 26, "magnetic_order": "none"}, "notes_on_the_results": {"notes": ["Every transition is moved up by 0.51 eV, which makes the least direct gap 4.61 eV, as in HSE06. The band gap in HSE06 is 4.58 eV, and without phonons nothing is absorbed between the two.", "The transition across r²SCAN+rVV10's least direct gap, at the zone-boundary point k = (1, 0, −0.5), is allowed: its Kane energy 2|p|²/m is 1.04 eV, as a mean over polarisations.", "Some polarisation reaches 1 per μm at 4.61 eV, and at 5.05 eV all of them do, a spread of 0.44 eV. The first polarisation lies at 23° from c and the last along b, 90° apart.", "Up to 12 eV, the mean ε₂, smoothed by 0.1 eV, has peaks of 1.7 at 5.5 eV, 4.4 at 6.5 eV, 4.1 at 8.3 eV and 3.3 at 10.7 eV.", "Spin–orbit coupling, which is left out, narrows the least direct gap by 0.26 eV, and may move the onsets by as much."]}, "run_times": {"this_property": ["HSE06 single point with band energies (12 atoms, 15 k-points, bands at 6 k-points): 17 s on 16 vCPUs (Intel Xeon).", "r²SCAN+rVV10 single point with independent-particle optics (12 atoms, 60 k-points, 117 bands, k·p interpolation between the k-points): 73 s on 4 vCPUs (Intel Xeon).", "r²SCAN+rVV10 single point with independent-particle optics (12 atoms, 60 k-points, 1 k-point for the optics, 32 empty bands): 45 s on 4 vCPUs (Intel Xeon).", "Together these used 12 vCPU-minutes."]}}